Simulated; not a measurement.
{"formula": "ZrNi2Al5", "space_group": "I4/mmm", "property": "orbital make-up of the electronic states", "method": {"name": "r²SCAN, with Löwdin's projections of the states", "program": "our DFT code", "known_error": "In our tests on 61 crystals, our DFT code and VASP agreed within 0.05 eV on a centre and 1 point on a share nine times in ten, but another choice of orbitals often changes a share by 10 to 60% of itself, and typically moves a centre by 0.1 eV, or by 0.3 for an early metal's d and 0.7 for a metal's p."}, "notes": ["Our DFT code projects the states on free atoms' orbitals, made orthogonal by Löwdin's method, and our own script averages over energy, so counts and shares are approximate.", "A shell's centre is the mean energy of the middle 80% of its filled states, over all its element's atoms, and its marks are the means around their 10% and 90% points. Its count includes its share of the bonds, so a formally empty shell has one too.", "Energies are from the Fermi level, and states are counted down to −12 eV, or −17 for Zr 4d and Al 3p. A shell may have gaps between its marks, so its centre is a mean and needn't be a level. Weight in a distant band can pull a mark far out, and the centre too.", "Densities of states are of both spins, and are converged to about 5%, except beside narrow peaks and in dips. Those at the Fermi level are averaged over about 0.1 eV, so beside a steep edge they take in its tail.", "The rest of the states lies in shells that aren't named, such as most elements' outer s, or in no orbital, as between the atoms. Most metals' empty p shells aren't projected on, so their neighbours' counts and shares take in part of that weight."], "values": {"filled_shells": {"Zr 4d": {"electrons_per_atom": 3.6, "centre_eV": -2.22, "lower_mark_eV": -5.5, "upper_mark_eV": -0.5}, "Ni 3d": {"electrons_per_atom": 9.0, "centre_eV": -2.41, "lower_mark_eV": -4.0, "upper_mark_eV": -1.1}, "Al 3p": {"electrons_per_atom": 2.2, "centre_eV": -3.93, "lower_mark_eV": -7.9, "upper_mark_eV": -1.1}}, "states_at_the_fermi_level_per_eV_per_atom": 0.29, "mean_states_per_eV_per_atom_in_ranges_from_the_fermi_level": {"−1.5 to 0 eV": 0.51, "−0.3 to 0 eV": 0.37, "0 to 0.3 eV": 0.23, "0 to 1.5 eV": 0.25}, "shares_at_the_fermi_level_percent": {"Ni 3d": 33, "Al 3p": 31, "Zr 4d": 25, "the rest": 11}, "states_at_the_fermi_level_per_eV_per_atom_of_its_element": {"Zr 4d": 0.59, "Ni 3d": 0.39, "Al 3p": 0.14}}, "structure": {"cell": {"a": 3.999, "c": 14.469}, "sites": [["Zr", "2a", 0, 0, 0], ["Ni", "4e", 0, 0, 0.2395], ["Al", "2b", 0, 0, 0.5], ["Al", "8g", 0, 0.5, 0.1483]], "relaxed_in": "r²SCAN", "starting_structure": "a calculated one from the Materials Project"}, "ground_state": {"method": "r²SCAN", "program": "our DFT code", "energy_above_hull_meV_per_atom": 3, "magnetic_order": "none"}, "notes_on_the_results": {"notes": ["Within 1.5 eV of the Fermi level the density of states, per eV and atom and averaged over about 0.1 eV, is highest (0.81) at the lower end of that range. Within 1.5 eV of the Fermi level it is lowest (0.19) at +0.35 eV."]}, "run_times": {"this_property": ["Our DFT code, r²SCAN single point with density of states (8 atoms, 9×9×9 k-mesh, 17×17×17 k-mesh for the density of states): 15 s on 16 vCPUs (AMD EPYC)."]}}